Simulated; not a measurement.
{"formula": "ZnGa2Se4", "space_group": "I-4", "property": "electric field gradients and quadrupole couplings", "method": {"name": "r²SCAN", "program": "dft", "known_error": "In our tests on 74 crystals, 83 quadrupole couplings of various elements lay typically 10% from the measured ones, and within 25% four times in five, though small ones can be far off."}, "notes": ["The gradients are for atoms at rest. Vzz is the tensor's principal value of largest size. A coupling is the size of eQVzz/h, for the isotope's tabulated quadrupole moment Q (Stone, IAEA, INDC(NDS)-0833, 2021). A site's number counts its element's sites in the structure's order.", "The remaining notes are on the crystal's structure and ground state.", "The gap in r²SCAN is typically 20 to 30% too narrow, by our tests."], "values": {"sites": {"Zn": {"Vzz_1e21_V_per_m2": 0.53, "asymmetry": 0.0, "isotope": "67Zn", "quadrupole_coupling_size_MHz": 1.57, "highest_NQR_line_MHz": 0.47}, "Ga1": {"Vzz_1e21_V_per_m2": -0.111, "asymmetry": 0.0, "Vzz_axis": "along c", "isotope": "69Ga", "quadrupole_coupling_size_MHz": 0.458, "highest_NQR_line_MHz": 0.229}, "Ga2": {"Vzz_1e21_V_per_m2": -0.006, "asymmetry": 0.0, "Vzz_axis": "along c", "isotope": "69Ga", "quadrupole_coupling_size_MHz": 0.026, "highest_NQR_line_MHz": 0.013}, "Se": {"Vzz_1e21_V_per_m2": -20.2, "asymmetry": 0.53}}}, "structure": {"cell": {"a": 5.565, "c": 10.942}, "sites": [["Zn", "2a", 0, 0, 0], ["Ga", "2b", 0, 0, 0.5], ["Ga", "2c", 0, 0.5, 0.25], ["Se", "8g", 0.2362, 0.2571, 0.6322]], "relaxed_in": "r²SCAN", "starting_structure": "a calculated one from the Materials Project"}, "ground_state": {"method": "r²SCAN", "program": "dft", "energy_above_hull_meV_per_atom": 0, "magnetic_order": "none"}, "notes_on_the_results": {"notes": ["By Löwdin's projections, Ga1's p orbital along the axis of Vzz holds 0.56 electrons, and the two across it 0.58 each on average; Ga2's p orbital along the axis of Vzz holds 0.59 electrons, and the two across it 0.57 each on average. These counts move charge from anions to cations, so they compare only between sites with like neighbours, and to about 0.03 electron. So small an imbalance says little about the gradient."]}, "run_times": {"this_property": ["r²SCAN single point with electric field gradients (7 atoms, 245 k-points): 7 s on 4 vCPUs (AMD EPYC).", "r²SCAN single point (7 atoms, 245 k-points): 9 s on 4 vCPUs (AMD EPYC).", "Together these used 64 vCPU-seconds."]}}